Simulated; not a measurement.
{"formula": "CuFeF5", "space_group": "P-1", "property": "magnetic ordering temperature, exchange couplings and magnons", "method": {"name": "r²SCAN+U (U = 3 eV on Cu and 2.5 eV on Fe) fit to collinear orders' energies, with a classical Monte Carlo", "program": "The DFT code and UppASD 6.0.2", "known_error": "On oxides and fluorides with a U it was mostly too low, and came within a quarter of the measured ordering temperature for 7 of 9 in our first test but only 1 of 11 in a second, where it gave 0.1 to 2 times the measured one, and it was far too high for a ferromagnetic iodide."}, "notes": ["The couplings are from the energies of collinear orders, with the relaxed crystal held. 16 runs were made, in cells of up to 28 atoms. The k-meshes have 30 to 96 points.", "The Curie–Weiss temperature is much rougher than an ordering temperature, and can have the wrong sign where couplings compete.", "With a U the couplings and magnons may still be too strong. Classical spins order too low, which can hide that in the temperature.", "The remaining notes are on the crystal's structure and ground state.", "In our tests on five chlorides and bromides, the gap in r²SCAN with a U was up to 1.5 eV too narrow. We have tested no fluoride, whose gap may be several eV too narrow.", "r²SCAN+U can choose the wrong magnetic order, or give one to a crystal that really has none.", "Where Cu is beyond divalent, the gap and the moments can be false: r²SCAN with a U gave both to LaCuO₃, whose films are paramagnetic metals (Wang et al., arXiv:2504.07369, 2025)."], "values": {"neel_temperature_K": null}, "structure": {"cell": {"a": 3.833, "b": 4.948, "c": 5.222, "alpha": 93.35, "beta": 104.86, "gamma": 108.2}, "sites": [["Cu", "1a", 0, 0, 0], ["Fe", "1g", 0, 0.5, 0.5], ["F", "1h", 0.5, 0.5, 0.5], ["F", "2i", 0.063, 0.8185, 0.3033], ["F", "2i", 0.221, 0.7636, 0.8364]], "relaxed_in": "r²SCAN+U (U = 3 eV on Cu and 2.5 eV on Fe)", "starting_structure": "a calculated one, made by putting other elements into a structure from the Materials Project or the Crystallography Open Database and relaxing it with the learned potential PET-OMat"}, "ground_state": {"method": "r²SCAN+U", "program": "dft", "energy_above_hull_meV_per_atom": 30, "magnetic_order": "antiferromagnetic"}, "notes_on_the_results": {"notes": ["Without a U, this fit gave KCuF₃ five times its measured temperature, so with spins on Cu none of the figures below is given as a value.", "They are fitted to E = −Σ J e·e over pairs of unit vectors, so a positive J favours parallel spins. There are 7 couplings, out to 4.9 Å, which take in those of longer bonds. Of the couplings, 3 are too small to tell from none, and taken as none. The fit misses the energies by 0.40 meV per spin, where those energies span 93 meV per spin. The spins are Cu 1.0 and Fe 5.0 μB, by the orders' net moments.", "The chief couplings in meV, each with the first atom's number of such neighbours and how their spins lie: Cu–Fe −9.7 (2 at 3.49 Å, opposed), −21.6 (2 at 3.70 Å, opposed); Fe–Fe −30.4 (2 at 3.83 Å, opposed), −0.8 (2 at 4.95 Å, parallel).", "All of one atom's couplings add up to: Cu +62.6, Fe +122 meV. In such a sum each counts as positive where it favours this order. In the model, parallel spins lie 93 meV per spin above this order, with the structure held.", "In the model this order is stable against every small turn, so no spiral, canting or other order lies lower.", "In a classical Monte Carlo (UppASD) it orders at 247 K, against 382 K in mean field. The Curie–Weiss temperature is −325 K.", "Magnons, by UppASD's linear spin-wave theory without anisotropy: their band is 125 meV wide, and long waves travel at 19 km/s in the fastest direction and 10 in the slowest.", "With the same couplings, quantum spins that all had one S would have mean-field and Curie–Weiss temperatures (S + 1)/S times as large as these classical ones. But the model's moments differ in size, and if the real spins do too, no such factor holds."]}, "run_times": {"this_property": ["r²SCAN+U single point, 5 runs (spin-polarised): from 8 s (14 atoms, 72 k-points) to 16 s (28 atoms, 30 k-points) on 16 vCPUs (AMD EPYC), summing to 66 s.", "r²SCAN+U single point, 10 runs (spin-polarised): from 13 s (7 atoms, 96 k-points) to 28 s (14 atoms, 60 k-points) on 4 vCPUs (AMD EPYC), summing to 3.6 min.", "UppASD, classical Heisenberg Monte Carlo temperature scan with the model's ground state and spin waves (4 spins and 12 couplings per cell, supercells of some thousands of spins): 21 s on 16 vCPUs (AMD EPYC).", "Together these used 38 vCPU-minutes."]}}